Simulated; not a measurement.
{"formula": "Ti2PdC", "space_group": "Cmcm", "property": "relaxed structure and formation energy", "method": {"name": "r²SCAN", "program": "dft", "known_error": "On alloys and other crystals with few anions or none in our tests, it missed measured formation enthalpies by 0.05 eV per atom and volumes by 1.5% on average. Its competing phases and elements may have used any of our builds. Put on one zero, their energies agreed within 0.13 meV per atom in nine of ten, but about one magnetic run in fifty ended in another state."}, "notes": ["A learned potential took the relaxation's first steps, and DFT finished it. No distortion of lower symmetry was looked for, except any that an order of spins or orbitals brings, so the crystal may be unstable against one.", "The hull is built from a list of measured and predicted phases of these elements, in the same method. Most of those were relaxed by a learned potential and then loosely by DFT, which in a few left the potential's cell as it was.", "In our tests the cohesive energies of 22 transition metals missed by 0.4 eV per atom on average, and a compound carries its elements' errors in proportion.", "The states at the Fermi level are averaged over about 0.1 eV.", "A label such as Ti1 counts that element's sites, in the structure's order.", "Our list of phases has no other structure of this formula, so none was compared."], "values": {"formation_energy_eV_per_atom": -0.763, "energy_above_hull_meV_per_atom": 45, "cohesive_energy_eV_per_atom": 6.03, "band_gap_eV": 0.0, "states_at_fermi_level_per_eV_per_atom": 0.71, "unenhanced_sommerfeld_coefficient_mJ_per_K2_per_mol_of_atoms": 1.66, "density_g_per_cm3": 6.79, "volume_Å3_per_atom": 13.09, "magnetic_order": "none", "dimensions_of_bonding": 3, "is_polar": false, "nearest_neighbours_Å": {"Ti–C": 2.08, "Ti–Pd": 2.66}, "neighbours": {"Ti1": "2 C at 2.10 Å (90° apart), 6 Pd (4 at 2.80 and 2 at 2.87 Å) and 7 Ti (1 at 2.94, 2 at 2.97 and 4 at 3.16 Å)", "Ti2": "4 C (2 at 2.08 and 2 at 2.21 Å), 1 Pd at 2.66 Å and 11 Ti at 2.91 to 3.16 Å", "Pd": "7 Ti (1 at 2.66, 4 at 2.80 and 2 at 2.87 Å) and 4 Pd (2 at 2.67 and 2 at 2.97 Å)", "C": "6 Ti (2 at 2.08, 2 at 2.10 and 2 at 2.21 Å) [CTi₆ octahedron, angles 85 to 95°]"}, "lowest_mixture_of_other_formulas": [{"formula": "Ti3C2", "space_group": "Fddd", "share_of_atoms": 0.417, "formation_energy_eV_per_atom": -0.903, "structure_is_from": "Alexandria"}, {"formula": "Ti3Pd5", "space_group": "P4/mmm", "share_of_atoms": 0.4, "formation_energy_eV_per_atom": -0.63, "structure_is_from": "the Materials Project"}, {"formula": "Ti6C5", "space_group": "C2/m", "share_of_atoms": 0.183, "formation_energy_eV_per_atom": -0.984, "structure_is_from": "Alexandria"}], "energy_above_that_mixture_meV_per_atom": 45}, "structure": {"cell": {"a": 2.967, "b": 16.111, "c": 4.382}, "sites": [["Ti", "4c", 0, 0.105, 0.25], ["Ti", "4c", 0, 0.2876, 0.25], ["Pd", "4c", 0, 0.4524, 0.25], ["C", "4c", 0, 0.697, 0.25]], "relaxed_in": "r²SCAN", "before_relaxation": {"source": "a calculated one from the Alexandria database", "space_group": "Cmcm", "cell": {"a": 2.974, "b": 16.299, "c": 4.399}, "sites": [["Ti", "4c", 0, 0.1061, 0.25], ["Ti", "4c", 0, 0.2872, 0.25], ["Pd", "4c", 0, 0.4518, 0.25], ["C", "4c", 0, 0.6971, 0.25]]}}, "notes_on_the_results": {"notes": ["Through its 2 C, Ti1 shares an edge with 1 Ti, and corners with 8 Ti (Ti–C–Ti 90 to 180°). Through its 4 C, Ti2 shares edges with 5 Ti, and corners with 10 Ti (Ti–C–Ti 91 to 180°). That count leaves out Pd.", "The formation energy is relative to ω-Ti (lower in r²SCAN than its usual form), fcc Pd (ferromagnetic in r²SCAN, unlike the real metal; the moments lower that metal by about 10 meV per Pd atom) and graphite.", "No lower state came from starting with parallel or opposed spins."]}, "run_times": {"relaxation_and_ground_state": ["The learned potential PET-MAD, first guess at the structure, which DFT may not use (8 atoms): 12 s on 4 vCPUs (AMD EPYC).", "r²SCAN single point, 8 runs (8 atoms): from 10 s (336 k-points, light settings) to 36 s (336 k-points, spin-polarised, light settings) on 4 vCPUs (Intel Xeon), summing to 3.1 min.", "r²SCAN single point, 4 runs (16 atoms, spin-polarised, light settings): from 7 s (168 k-points) to 30 s (160 k-points) on 16 vCPUs, summing to 53 s.", "r²SCAN relaxation (8 atoms, 400 k-points, 6 steps): 5 s on 16 vCPUs (AMD EPYC).", "r²SCAN single point with band energies (8 atoms, 450 k-points, bands at 346 k-points): 13 s on 16 vCPUs (Intel Xeon).", "Together these used 32 vCPU-minutes."]}}